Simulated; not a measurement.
{"formula": "SrSn2Bi2", "space_group": "P2_1/m", "property": "plasma frequency and Fermi velocity", "method": {"name": "r²SCAN+rVV10", "program": "The DFT code and BoltzTraP2 26.3.1", "known_error": "In our tests on 28 metals, its plasma frequencies missed the measured ones by 13% in the median and were mostly too high, most of all in the magnets Fe and FeSn, at 1.7 and 2.6 times the measured."}, "notes": ["BoltzTraP2 interpolated the bands from 10914 irreducible k-points. The sums over the Fermi surface are at 300 K, without spin–orbit coupling. The plasma frequency is Drude's, unscreened. All electrons are taken to have one mean free path λ, which isn't calculated. Correlations that make electrons heavier are left out."], "caution": "The crystal's structure or ground state is in some doubt; see the notes after the results.", "structure": {"cell": {"a": 5.311, "b": 4.535, "c": 13.318, "beta": 101.08}, "sites": [["Sr", "2e", 0.1227, 0.25, 0.2947], ["Sn", "2e", 0.5354, 0.25, 0.1043], ["Sn", "2e", 1.0865, 0.25, 0.9303], ["Bi", "2e", 0.3931, 0.25, 0.7322], ["Bi", "2e", 0.6989, 0.25, 0.487]], "relaxed_in": "r²SCAN+rVV10", "starting_structure": "a calculated one from the Alexandria database"}, "values": {"plasma_frequency_eV": 3.09, "rms_fermi_velocity_1e5_m_per_s": 5.46, "resistivity_times_mean_free_path_1e-16_ohm_m2": 30.4, "lowest_plasma_frequency_eV": 2.32, "highest_plasma_frequency_eV": 3.8, "resistivity_times_mean_free_path_along_best_axis_1e-16_ohm_m2": 21.9, "resistivity_times_mean_free_path_along_worst_axis_1e-16_ohm_m2": 47.1}, "ground_state": {"method": "r²SCAN+rVV10", "program": "dft", "energy_above_hull_meV_per_atom": 90, "magnetic_order": "none"}, "notes_on_the_results": {"notes": ["The plasma frequency is 3.80 eV along b, 2.97 at 18° from [10−1] and 2.32 at 29° from [101], with a root mean square of 3.09. On their own k-mesh, these sums have 0.39 states per eV and atom at the Fermi level.", "The resistivity times λ is 21.9 × 10⁻¹⁶ Ω m² along b, 31.4 at 19° from [10−1] and 47.1 at 28° from [101], with a harmonic mean of 30.4.", "The remaining notes are on the crystal's structure and ground state.", "The crystal's relaxation moved far from the starting structure.", "Another structure of this formula, one built by analogy with a form of SrSn₂As₂, in space group R-3m, lies 34 meV per atom below the crystal."]}, "run_times": {"this_property": ["r²SCAN+rVV10 single point with band energies, 16 runs (10 atoms, 140 k-points): from 13 s (bands at 75 k-points) to 86 s (bands at 1,876 k-points) on 16 vCPUs (AMD EPYC), summing to 14 min.", "BoltzTraP2, band interpolation and Boltzmann transport, 4 runs (10 atoms, 6 bands): from 3 s (75 irreducible k-points) to 10 s (1,378 irreducible k-points) on 4 vCPUs, summing to 20 s.", "BoltzTraP2, band interpolation and Boltzmann transport, 2 runs (10 atoms, 6 bands): 43 s (3,752 irreducible k-points) and 6.1 min (10,914 irreducible k-points) on 32 vCPUs (AMD EPYC).", "Together these used 7.3 vCPU-hours."]}}